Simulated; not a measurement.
{"title": "Sc in place of Al, by its depth in H-covered AlN(0001)-2×2 with N adatoms", "sort": "surface segregation", "process": "epitaxy on AlN from the vapour, or its doping, pretreatment or contamination", "equation": "Sc (deep) + Al (shallow) → Sc (shallow) + Al (deep)", "surface": "H-covered AlN(0001)-2×2 with N adatoms: the face that ends in Al, with one adatom over a hollow and one rest atom in each 2×2 unit. Each dangling bond bears H.", "series": [{"series": "surface segregation, as the dopant changes (its sublattice: cation sites; crystal: AlN; face: (0001)-2×2 with N adatoms; cover: H)", "what_changes": "the dopant", "here": "Sc"}, {"series": "surface segregation, as the crystal changes (dopant: Sc; its sublattice: cation sites; face: (0001)-2×2 with N adatoms; cover: H)", "what_changes": "the crystal", "here": "AlN"}, {"series": "surface segregation, as the face changes (dopant: Sc; its sublattice: cation sites; crystal: AlN; cover: H)", "what_changes": "the face", "here": "(0001)-2×2 with N adatoms"}], "method": {"slab": "The slab has 10 atomic layers, and was built at the bulk's r²SCAN+rVV10 lattice constants. Its lowest two layers are held, as is the underside's ending of H on three dangling bonds in four and BF₃ on the fourth. The top's reconstruction and cover were chosen, and weren't tested against others. The dopant was relaxed from the lattice's sites. No other form, such as an interstitial, was searched for. For this record DFT relaxed all but the 45 held atoms of the slab's 150 (Al₅₉ScB₃N₆₃H₁₅F₉), in a periodic cell of 10.75 by 10.75 Å at 120° (1.00 nm²) that is 27.5 Å high.", "dft": "Plane-wave PAW DFT in our DFT code, with a cutoff of 570 eV (around which the plane waves fade out), a 2×2 mesh of k-points shifted from Γ by 0.5 and 0.5 of a step, Gaussian smearing of 0.02 eV and a dipole correction. Structures were converged on r²SCAN+rVV10's own forces, to 0.03 eV/Å unless a doubt says otherwise, by our optimiser, in which a learned potential only chooses the next point. Each energy is then a single point with a search for lower electronic states, magnetic ones included. The values in HSE06-D3(BJ), rev-vdW-DF2, RPBE and ωB97M-V are such single points on r²SCAN+rVV10's structures, and not those methods' own minima or saddles. RPBE has no dispersion term, so can put a state that dispersion binds, as it does a large adsorbed molecule, far too high.", "search": "Each slab was relaxed by DFT from the built lattice, with no search for rebuilt forms, so a lower form may exist."}, "known_errors": ["This sort of step missed our check against measurements. Against 6 measured segregation enthalpies on Si(001) and Ge(001), r²SCAN+rVV10 was off by 0.29 eV on average (53% of their mean size), and too low in 4. On the same structures the error was 0.30 eV (53%) in HSE06-D3(BJ), 0.26 eV (47%) in rev-vdW-DF2, 0.28 eV (51%) in RPBE. Of 9 differences over 0.3 eV between those cases, r²SCAN+rVV10 had the right sign in 8, and was off by 0.39 eV (72%) on average. The references are all one laboratory's, from growth that may not have reached equilibrium, and no compound was checked.", "On our structures, mostly of non-metals, VASP's single points repeated 133 of r²SCAN+rVV10's barriers to 0.008 eV on average (1% of their mean size), and 159 reaction energies to 0.012 eV (1%). A finer k-mesh moved such values by under 0.01 eV on average (under 1%), and by 0.17 eV at most.", "Segregation energies can depend more on the k-mesh than that average, where the dopant gives a carrier. A dopant can also give its carrier to the surface's own states, and its energy then needn't have levelled off by the deep reference's layer.", "Energies are electronic ones, extrapolated to no smearing, with no zero-point, thermal or entropy terms and no spin–orbit coupling. They hold for this slab and coverage, and the slab's size wasn't varied for this case."], "values": [{"quantity": "segregation energy to the top atomic layer (a covered site)", "definition": "The neutral slab's energy with the Sc atom there, less that with it in the fifth atomic layer, so it's negative where the shallower site is favoured. There is one Sc atom to 100 Å² of the face, so neither state is the dilute bulk's. Where a layer has several such sites, the lowest counts. In a covered site the Sc atom starts bonded to that site's H.", "eV": {"r²SCAN+rVV10": 0.33, "HSE06-D3(BJ)": 0.37, "rev-vdW-DF2": 0.32, "RPBE": 0.3, "ωB97M-V": 0.24}, "agreement": "The slab's 4 methods with dispersion agree on the sign, and span 0.13 eV, or 39% of r²SCAN+rVV10's value. RPBE, without dispersion, has the same sign as r²SCAN+rVV10."}, {"quantity": "segregation energy to the top atomic layer (a site that bears an adatom)", "definition": "As for the value before, at this site.", "eV": {"r²SCAN+rVV10": -1.13, "HSE06-D3(BJ)": -1.09, "rev-vdW-DF2": -1.01, "RPBE": -1.05, "ωB97M-V": -1.19}, "agreement": "The slab's 4 methods with dispersion agree on the sign, and span 0.18 eV, or 16% of r²SCAN+rVV10's value. RPBE, without dispersion, has the same sign as r²SCAN+rVV10."}, {"quantity": "segregation energy to the third atomic layer", "definition": "As for the value before, at this site.", "eV": {"r²SCAN+rVV10": -0.95, "HSE06-D3(BJ)": -0.89, "rev-vdW-DF2": -0.9, "RPBE": -0.99, "ωB97M-V": -0.96}, "agreement": "The slab's 4 methods with dispersion agree on the sign, and span 0.07 eV, or 7% of r²SCAN+rVV10's value. RPBE, without dispersion, has the same sign as r²SCAN+rVV10."}], "states": {"about": "All of these are r²SCAN+rVV10's, unless a key names another method. An atom's number is its place in the cell, and a bonded neighbour is any atom within about 1.3 times the sum of the covalent radii, which at a saddle can be a mere contact. A slab's gap and edges are those of the whole thin slab at its k-points, surface states and underside included, so they aren't the material's own. Those points omit Γ, so they can overstate even the slab's gap, and serve only to compare states. The dipole is the whole cell's, and is positive where its positive end is on top.", "each": [{"state": "Sc in the top atomic layer (a covered site)", "formula": "Al₅₉ScB₃N₆₃H₁₅F₉", "forms_relaxed_by_dft": 1, "bonded_neighbours_Å": {"Sc3": "H150 1.90, N17 2.02, N13 2.02, N15 2.03"}, "bader_charges_e": {"Sc3": 1.87}, "gap_eV": {"r²SCAN+rVV10": 3.67, "HSE06-D3(BJ)": 4.41}, "band_edges_from_the_vacuum_eV": {"r²SCAN+rVV10": {"highest_filled": -5.99, "lowest_empty": -2.32}, "HSE06-D3(BJ)": {"highest_filled": -6.48, "lowest_empty": -2.08}}, "dipole_e_Å": 0.82, "positions_Å": "Sc3 0.90 1.55 18.68; N13 1.83 -0.06 17.88; N15 -0.96 1.55 17.88; N17 1.82 3.16 17.88; H150 0.91 1.56 20.58"}, {"state": "Sc in the top atomic layer (a site that bears an adatom)", "formula": "Al₅₉ScB₃N₆₃H₁₅F₉", "forms_relaxed_by_dft": 1, "bonded_neighbours_Å": {"Sc6": "N17 2.05, N20 2.05, N143 2.19, N16 2.21"}, "bader_charges_e": {"Sc6": 1.94}, "gap_eV": {"r²SCAN+rVV10": 3.93, "HSE06-D3(BJ)": 4.76}, "band_edges_from_the_vacuum_eV": {"r²SCAN+rVV10": {"highest_filled": -5.79, "lowest_empty": -1.86}, "HSE06-D3(BJ)": {"highest_filled": -6.37, "lowest_empty": -1.61}}, "dipole_e_Å": 1.07, "positions_Å": "Sc6 3.51 3.24 18.94; N16 4.56 1.41 18.29; N17 1.73 3.13 17.92; N20 4.49 4.73 17.92; N143 2.53 4.92 19.94"}, {"state": "Sc in the third atomic layer", "formula": "Al₅₉ScB₃N₆₃H₁₅F₉", "forms_relaxed_by_dft": 2, "bonded_neighbours_Å": {"Sc28": "N42 2.07, N37 2.07, N40 2.07, N16 2.31"}, "bader_charges_e": {"Sc28": 1.91}, "gap_eV": {"r²SCAN+rVV10": 4.42, "HSE06-D3(BJ)": 5.16}, "band_edges_from_the_vacuum_eV": {"r²SCAN+rVV10": {"highest_filled": -6.32, "lowest_empty": -1.9}, "HSE06-D3(BJ)": {"highest_filled": -6.84, "lowest_empty": -1.68}}, "dipole_e_Å": 1.02, "positions_Å": "N16 4.48 1.55 18.67; Sc28 4.48 1.55 16.36; N37 3.55 -0.06 15.44; N40 6.34 1.55 15.44; N42 3.55 3.16 15.45"}, {"state": "Sc in the fifth atomic layer", "formula": "Al₅₉ScB₃N₆₃H₁₅F₉", "forms_relaxed_by_dft": 2, "bonded_neighbours_Å": {"Sc54": "N64 2.04, N68 2.05, N65 2.05, N42 2.05"}, "bader_charges_e": {"Sc54": 1.88}, "gap_eV": {"r²SCAN+rVV10": 4.35, "HSE06-D3(BJ)": 5.09}, "band_edges_from_the_vacuum_eV": {"r²SCAN+rVV10": {"highest_filled": -6.33, "lowest_empty": -1.98}, "HSE06-D3(BJ)": {"highest_filled": -6.86, "lowest_empty": -1.76}}, "dipole_e_Å": 0.98, "positions_Å": "N42 3.60 3.08 15.65; Sc54 3.59 3.09 13.60; N64 4.55 1.42 12.92; N65 1.65 3.11 12.94; N68 4.54 4.78 12.94"}]}, "run_times": ["r²SCAN+rVV10 relaxation in our DFT code, with the learned potential PET-MAD choosing the steps, 6 runs (150 atoms): 73 to 127 s each on 16 vCPUs (AMD EPYC).", "r²SCAN+rVV10 single point in our DFT code, with a search for lower electronic states, 6 runs (150 atoms): 145 to 409 s each on 16 vCPUs (AMD EPYC, Intel Xeon).", "rev-vdW-DF2 single point in our DFT code, with a search for lower electronic states, 4 runs (150 atoms): 68 to 133 s each on 16 vCPUs (AMD EPYC, Intel Xeon).", "RPBE single point in our DFT code, with a search for lower electronic states, 4 runs (150 atoms): 67 to 115 s each on 16 vCPUs (AMD EPYC, Intel Xeon).", "HSE06-D3(BJ) single point in our DFT code, with a search for lower electronic states, 4 runs (150 atoms): 460 to 1,430 s each on 16 vCPUs (AMD EPYC, Intel Xeon).", "ωB97M-V single point in our DFT code, with a search for lower electronic states, 4 runs (150 atoms): 1,787 to 4,003 s each on 16 vCPUs (AMD EPYC, Intel Xeon, Intel Xeon 6975P-C)."]}